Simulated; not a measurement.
{"formula": "Y2Mn2B2C", "space_group": "C2/m", "property": "Bader charges", "method": {"name": "r²SCAN, with Bader's analysis of the density", "program": "our DFT code", "known_error": "In our tests on over 100 crystals, our DFT code's and VASP's mean charges of an element differed by 0.01 e in the median, and by about 0.3 e at most, in perchlorates, where our DFT code's match a calculation with all the electrons."}, "notes": ["A Bader charge is not an oxidation state: in a salt it's usually smaller, and in an alloy it also counts how the atoms share the space.", "Our own script averages the atoms' charges, and gives any maximum of the density on a bond between two like atoms of a non-metal or metalloid to those atoms.", "Electrons between the atoms, as in an electride, count as an atom's unless the density has a maximum there.", "The remaining notes are on the crystal's structure and ground state.", "r²SCAN can give a metal moments that are too large, or that the real one lacks, and can choose the wrong order."], "structure": {"cell": {"a": 10.304, "b": 3.555, "c": 6.445, "beta": 124.87}, "sites": [["Y", "4i", 0.4372, 0, 0.684], ["Mn", "4i", 0.2056, 0, 0.0897], ["B", "4i", 0.1857, 0, 0.7437], ["C", "2a", 0, 0, 0]], "relaxed_in": "r²SCAN", "starting_structure": "a calculated one from the Alexandria database"}, "values": {"mean_charges_e": {"Y": 1.75, "Mn": 0.42, "B": -1.32, "C": -1.69}, "mean_basin_volumes_Å3": {"Y": 14.5, "Mn": 11.5, "B": 15.7, "C": 13.5}}, "ground_state": {"method": "r²SCAN", "program": "our DFT code", "energy_above_hull_meV_per_atom": 67, "magnetic_order": "ferromagnetic"}, "run_times": {"this_property": ["Our DFT code, r²SCAN single point with Bader charges (7 atoms, 980 k-points, spin-polarised): 23 s on 16 vCPUs (AMD EPYC)."]}}